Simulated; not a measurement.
{"formula": "InP", "space_group": "F-43m", "property": "a dopant's or impurity's charge states, levels and formation energy", "of": {"defect": "Ga on In's site"}, "series": ["Guests on In's site in InP (F-43m)", "Ga on In's site in different crystals"], "results": {"r²SCAN+rVV10": {"method": {"name": "r²SCAN+rVV10 supercell at one k-point, searched from several starting structures in PBEsol, corrected for its size, and set against HSE06's band edges, with the energies of the states that are stable or nearly so from a larger supercell of 128 atoms at four k-points", "program": "VASP 6.6.1 for the supercells and the alignment of the band edges, and our DFT code for the host's permittivities, gap in HSE06 and competing phases, with our own scripts for the search, the relaxations and the size correction", "known_error": "As it's run here, against 16 measured levels of s and p elements on a site (12 in Si or Ge), this method was 0.09 eV off on average, or 7% of the gap (34% at worst), where guessing mid-gap is 31% off. That passed our mark. It gave no value for 2 more. The tests of the method as it's run here weren't blind: the calculation, and our rules for which values count, were refined after results on those cases had been seen, though nothing was fitted to them. Formation energies were checked only for 8 interstitial 3d metals in Si, and were 0.43 eV (16%) from measured ones on average, and mostly too low.", "formation_energies": "They are VASP's, all shifted by under 0.01 eV, which is our DFT code's difference from it on single points at a charge of 0, each with its own elements. That is because VASP's PAW files here are lighter."}, "values": {"host_band_gap_in_HSE06_eV": 1.42, "stable_charges": [0], "transition_levels": [], "formation_energy_with_fermi_level_at_valence_band_top_eV": {"0": 0.17}, "formation_energy_with_fermi_level_in_mid_gap_eV": 0.17, "growth_for_these_energies": {"favours_the_defect": "most", "chemical_potentials_from_elements_at_0_K_eV": {"Ga": -0.32, "In": 0.0}, "in_equilibrium_with": ["solid GaP from the Materials Project"]}}, "bader_charges": {"method": "Bader's partition of r²SCAN+rVV10's density in our DFT code, on VASP's structures and spins, in units of e. They are usually much smaller than formal charges.", "by_the_cell's_charge": {"0": {"guest": 0.94, "atom_that_it_replaces": 0.97, "nearest_neighbours": [{"element": "P", "count": 4, "mean_charge": -0.95, "in_the_perfect_crystal": -0.97}]}}}, "second_code": {"method": "Our DFT code repeated the stable states in r²SCAN+rVV10 as single points on VASP's structures and spins, with its own PAW files and its own energies of the elements. It then searched each for a lower electronic state, with the spin free and the atoms held. The structures, the band edges, any change in a larger supercell and any hydrogen-like estimate are taken from the first calculation, so those aren't checked.", "formation_energy_from_the_elements_in_mid_gap": {"VASP_eV": -0.15, "dft_eV": -0.15, "difference_as_percent": -2.7}, "search_by_charge": {"0": "It found no state more than 0.05 eV lower."}}}, "HSE06": {"method": {"name": "HSE06 supercell at one k-point, with the atoms relaxed from where r²SCAN+rVV10 left them after a search in PBEsol, and corrected for its size, with r²SCAN+rVV10's changes of energy in a larger supercell of 128 atoms at four k-points", "program": "Our DFT code, after the semilocal runs in VASP 6.6.1, with our own scripts for the search, the relaxations and the size correction", "known_error": "As it's run here, against 18 measured levels of s and p elements on a site (13 in Si or Ge), this method was 0.08 eV off on average, or 9% of the gap (36% at worst), and mostly too high, where guessing mid-gap is 32% off. That passed our mark. The tests of the method as it's run here weren't blind: the calculation, and our rules for which values count, were refined after results on those cases had been seen, though nothing was fitted to them."}, "values": {"host_band_gap_eV": 1.42, "stable_charges": [0], "transition_levels": []}}, "DD-RSH-CAM": {"method": {"name": "DD-RSH-CAM supercell at one k-point, with the atoms relaxed from where r²SCAN+rVV10 left them after a search in PBEsol, and corrected for its size, with r²SCAN+rVV10's changes of energy in a larger supercell of 128 atoms at four k-points", "program": "Our DFT code, after the semilocal runs in VASP 6.6.1, with our own scripts for the search, the relaxations and the size correction", "known_error": "As it's run here, against 16 measured levels of s and p elements on a site (13 in Si or Ge), this method was 0.10 eV off on average, or 10% of the gap (42% at worst), and mostly too high, where guessing mid-gap is 31% off. That passed our mark. It gave no value for 2 more. The tests of the method as it's run here weren't blind: the calculation, and our rules for which values count, were refined after results on those cases had been seen, though nothing was fitted to them."}, "values": {"host_band_gap_eV": 1.45, "stable_charges": [0], "transition_levels": []}}}, "agreement": "The functionals r²SCAN+rVV10, HSE06 and DD-RSH-CAM agree that this defect stays neutral, with no donor or acceptor level. These results aren't independent: the hybrids start from r²SCAN+rVV10's structures and spins, or from each other's, and try no other charge, and r²SCAN+rVV10 takes HSE06's band edges.", "formation_energy_from_the_elements_in_mid_gap": {"about": "The guest comes from its element at 0 K, and any atom that it replaces returns to its own, so no compound limits their chemical potentials. The Fermi level is in the middle of HSE06's gap, and each method has its own lowest charge there. The elements have r²SCAN's structures and magnetic orders in each method, but for weak moments and moves worth under 0.05 eV, and any change that r²SCAN found in a larger supercell is added in each. Unless it's noted otherwise, the r²SCAN and rev-vdW-DF2 values are VASP's, shifted by our DFT code's difference from it on single points in r²SCAN. The HSE06 value comes from the same code and supercells as its levels, with no dispersion forces. The rev-vdW-DF2 value comes from single points in VASP on r²SCAN's structures and spins, at each charge within 0.5 eV of the lowest in r²SCAN. HSE06's and rev-vdW-DF2's formation energies haven't been checked against measurements.", "r²SCAN+rVV10": {"program": "VASP, shifted towards our DFT code", "charge": 0, "energy_eV": -0.15}, "HSE06": {"program": "our DFT code", "charge": 0, "energy_eV": -0.25, "by_charge_with_fermi_level_at_valence_band_top_eV": {"0": -0.25}}, "rev-vdW-DF2": {"program": "VASP, shifted towards our DFT code", "charge": 0, "energy_eV": -0.38}, "agreement": {"on_the_sign": "they agree", "spread_eV": 0.23, "spread_as_percent_of_the_mean_size": 88}}, "explaining_quantities": {"about": "These are for the first supercell, and the charges that came out stable, except those whose energy is only an estimate. Each functional relaxes from the last one's structure, and stops once it's predicted to gain under 8 meV more (16 in r²SCAN, after its first step), so distances may be a few hundredths of an Å off its own minimum, or still the last one's. One k-point can split bonds that should be equal, by as much as 6% for a soft centre in a narrow gap, and so a splitting of that size doesn't show a real distortion. A guest's move off its site may be false too. Orbitals are Kohn–Sham ones at the supercell's one k-point, which misses the band edges, and count from that functional's own valence-band top with no correction for the cell's charge, so they aren't transition levels. The nearest atoms needn't all be bonded.", "host_band_edges_on_r²SCAN+rVV10's_structure_with_the_mean_potentials_aligned": {"r²SCAN+rVV10": {"valence_band_top_eV": 0.0, "conduction_band_bottom_eV": 1.06}, "HSE06": {"valence_band_top_eV": -0.24, "conduction_band_bottom_eV": 1.18}}, "host_static_permittivity_in_r²SCAN_principal_values": [12.5, 12.5, 12.5], "r²SCAN+rVV10": {"moments_and_shares": "within VASP's atomic spheres", "nearest_atoms_of_the_replaced_atom_Å": {"P": [2.54, 2.55, 2.55, 2.55]}, "by_charge": {"0": {"no_atom_moved_in_this_functional": true, "nearest_atoms_Å": {"P": [2.4, 2.4, 2.4, 2.4]}, "guest_off_its_site_Å": 0.02, "largest_move_of_a_host_atom_Å": 0.16, "the_cell's_moment_μB": 0, "highest_filled_orbital": {"eV": -0.1, "percent_on_the_guest": 1}, "lowest_empty_orbital": {"eV": 2.04, "percent_on_the_guest": 10}}}}, "HSE06": {"moments_and_shares": "Hirshfeld's and Voronoi's, in our DFT code", "nearest_atoms_of_the_replaced_atom_Å": {"P": [2.54, 2.55, 2.55, 2.55]}, "by_charge": {"0": {"nearest_atoms_Å": {"P": [2.41, 2.41, 2.42, 2.42]}, "guest_off_its_site_Å": 0.01, "largest_move_of_a_host_atom_Å": 0.14, "the_cell's_moment_μB": 0, "highest_filled_orbital": {"eV": -0.15, "percent_on_the_guest": 1}, "lowest_empty_orbital": {"eV": 2.51, "percent_on_the_guest": 6}}}}, "DD-RSH-CAM": {"moments_and_shares": "Hirshfeld's and Voronoi's, in our DFT code", "nearest_atoms_of_the_replaced_atom_Å": {"P": [2.54, 2.55, 2.55, 2.55]}, "by_charge": {"0": {"nearest_atoms_Å": {"P": [2.41, 2.41, 2.42, 2.42]}, "guest_off_its_site_Å": 0.01, "largest_move_of_a_host_atom_Å": 0.14, "the_cell's_moment_μB": 0, "highest_filled_orbital": {"eV": -0.14, "percent_on_the_guest": 1}, "lowest_empty_orbital": {"eV": 2.61, "percent_on_the_guest": 6}}}}}, "structure": {"host": {"relaxed_in": "r²SCAN+rVV10", "relaxed_by": "our DFT code", "cell": {"a": 5.886}, "sites": [["In", "4a", 0, 0, 0], ["P", "4c", 0.25, 0.25, 0.25]], "starting_structure": "a measured one from the Crystallography Open Database"}, "defect_in_r²SCAN+rVV10": {"supercell_vectors_Å": [[-8.829, 0.0, 8.829], [0.0, 8.829, 8.829], [-8.829, 8.829, 0.0]], "the_16_nearest_atoms_from_the_guest_by_charge_Å": {"0": [["P", 1.38, 1.4, 1.38], ["P", -1.38, 1.4, -1.38], ["P", -1.4, -1.38, 1.39], ["P", 1.39, -1.38, -1.4], ["In", 2.92, -2.91, -0.01], ["In", 0.0, -2.9, -2.92], ["In", -0.01, -2.91, 2.92], ["In", 2.91, 0.03, 2.92], ["In", -2.93, -2.9, 0.0], ["In", -2.92, 0.03, -2.92], ["In", -2.93, 0.02, 2.92], ["In", 2.92, 0.02, -2.93], ["In", 2.91, 2.93, -0.01], ["In", -0.01, 2.93, -2.92], ["In", -0.01, 2.94, 2.92], ["In", -2.93, 2.94, 0.0]]}}}, "notes": {"on all the methods": ["Charges from +2 to −2 were calculated, in a supercell of 54 atoms whose images lie 12.5 Å apart. There, at one mean-value k-point, away from Γ, VASP relaxed 21 defect structures with PBEsol, and then, with r²SCAN+rVV10, the best at each charge that the defect held. A relaxation stops, often at its first step in the second functional, once it is predicted to gain under 4 meV more in the first or 8 meV in the second (16 after its first step), and that gain is counted. One that runs out of steps may have up to 50 meV left. The size correction (after Kumagai and Oba) uses a static permittivity of 12.5. Of the structures in PBEsol, 4 began from random distortions, at a charge of 0. Where PBEsol left other forms near the best there, the lowest few were relaxed in r²SCAN+rVV10 too. That stage found no clearly lower state that is counted.", "An electron that might trap itself beside it wasn't sought.", "Only the nearest neighbours are listed, so longer bonds may be left out.", "Every value leaves out spin–orbit coupling, which in r²SCAN+rVV10 narrows the host's gap by 0.03 eV (3%).", "The host was relaxed with its symmetry kept. On a coarser k-mesh that both codes took, VASP's gap with the supercell's PAW files differs from our DFT code's in HSE06 by −0.004 eV (−0.2%), and in DD-RSH-CAM by −0.016 eV (−1.1%).", "DD-RSH-CAM's share of exact exchange comes from the electronic permittivity in r²SCAN, and wasn't made self-consistent. Fitted to the screening in the random-phase approximation on r²SCAN's bands, its inverse range is 1.20 Å⁻¹.", "The search can still miss a lower structure. In 91 settled defects of a random sample, twelve further random starting structures at each charge that they held lowered the least energy at some Fermi level by over 0.1 eV in 11, in r²SCAN's first supercell. The median of those falls was 0.4 eV (17% of the gap), and the largest 1.9 eV. Counting unstable charges too, 27 of 424 states fell by over 0.1 eV. This record's values include no such further random structures.", "To scale any error here, 0.1 eV is 7.1% of this crystal's gap in HSE06. The tests and other runs of ours that the methods' notes cite mostly used earlier builds of the programs."], "on r²SCAN+rVV10": ["Aligned by the mean electrostatic potential, HSE06's valence-band top lies 0.24 eV below r²SCAN+rVV10's, and its conduction-band bottom 0.12 eV above r²SCAN+rVV10's, whose gap is 1.06 eV with the supercell's settings. Unless it is said below, a deep level stays put while those edges move, so its depth changes by that edge's shift.", "With r²SCAN+rVV10, VASP also relaxed the states that are stable or nearly so in a larger supercell, of 128 atoms whose images lie 16.6 Å apart, and corrected them likewise. That changed their energies by −0.03 eV at 0. In that cell they and the perfect crystal were last relaxed with four k-points in place of one, which by itself changed their energies by up to 0.01 eV. The results include those changes, while the structures are the first cell's. Any other charge takes the change of the nearest one that was repeated. Counting from the valence-band top, the first cell alone gave no level in the gap.", "The defect is neutral at every Fermi level, with no level in the gap.", "At a charge of 0, it has 4 P at 2.40 Å, where In had 4 P at 2.55 Å.", "With the Fermi level at the valence-band top, the formation energy is 1.78 eV at a charge of +2, 2.63 eV at −1 and 5.34 eV at −2. By these runs those charges are never stable, and in a larger cell the defect may not keep them.", "The chemical potentials rest on energies at 0 K in r²SCAN+rVV10, by our DFT code, of the elements, the host and any competing phases, each relaxed within its symmetry and searched for lower magnetic states in small cells. Those phases were picked from lists of known and predicted crystals by earlier calculations and learned potentials' estimates, so one may have been missed. Unmeasured cells that seem to be only the host with a little of the guest weren't counted.", "The formation energy depends only on the difference between the two chemical potentials, and other pairs may give the same."], "on HSE06": ["Our DFT code then relaxed the perfect cell and four of the defect's structures in HSE06, on the same lattice but without dispersion forces. The perfect cell's atoms hardly moved. The valence-band top is the perfect cell's highest level, moved by HSE06's step from its k-point to the true top, and the gap of 1.4 eV is HSE06's by our DFT code.", "At each structure's end our DFT code searched for a lower electronic state, with the net spin free. The atoms were held in that search, so it can miss a state that is lower only once they have moved. For the states that count it found none more than 0.03 eV lower.", "With r²SCAN+rVV10, VASP also relaxed the states that are stable or nearly so in a larger supercell, of 128 atoms whose images lie 16.6 Å apart, and corrected them likewise. That changed their energies by −0.03 eV at 0. In that cell they and the perfect crystal were last relaxed with four k-points in place of one, which by itself changed their energies by up to 0.01 eV. HSE06 wasn't run in that cell, and its energies at those charges are given the same changes. Any other charge takes the change of the nearest one that was repeated.", "The defect is neutral at every Fermi level, with no level found in the gap. No positive state was found to be stable in the gap. No negative state was found to be stable in the gap.", "Counting from the valence-band top, the study from r²SCAN+rVV10's energies, in the same gap, has no level in the gap.", "At a charge of 0, it has 4 P at 2.42 Å, where In had 4 P at 2.55 Å.", "The defect's own relaxation in HSE06 gained 0.01 eV at +2, 0.01 eV at 0, 0.01 eV at −1 and 0.01 eV at −2."], "on DD-RSH-CAM": ["Our DFT code then relaxed the perfect cell and four of the defect's structures in DD-RSH-CAM, on the same lattice but without dispersion forces. The perfect cell's atoms hardly moved. The valence-band top is the perfect cell's highest level, moved by DD-RSH-CAM's step from its k-point to the true top, and the gap of 1.5 eV is DD-RSH-CAM's by our DFT code. DD-RSH-CAM's share of exact exchange falls from 100% at short range to 10% at long range, which is the inverse of the crystal's electronic permittivity, and is half way between at 0.4 Å.", "At each structure's end our DFT code searched for a lower electronic state, with the net spin free. The atoms were held in that search, so it can miss a state that is lower only once they have moved. For the states that count it found none more than 0.03 eV lower.", "With r²SCAN+rVV10, VASP also relaxed the states that are stable or nearly so in a larger supercell, of 128 atoms whose images lie 16.6 Å apart, and corrected them likewise. That changed their energies by −0.03 eV at 0. In that cell they and the perfect crystal were last relaxed with four k-points in place of one, which by itself changed their energies by up to 0.01 eV. DD-RSH-CAM wasn't run in that cell, and its energies at those charges are given the same changes. Any other charge takes the change of the nearest one that was repeated.", "The defect is neutral at every Fermi level, with no level found in the gap. No positive state was found to be stable in the gap. No negative state was found to be stable in the gap.", "Counting from the valence-band top, the study from r²SCAN+rVV10's energies, in HSE06's gap of 1.4 eV, has no level in the gap.", "At a charge of 0, it has 4 P at 2.42 Å, where In had 4 P at 2.55 Å.", "The defect's own relaxation in DD-RSH-CAM gained 0.00 eV at +2, 0.01 eV at 0, 0.01 eV at −1 and 0.01 eV at −2."]}, "run_times": ["HSE06 single point, with a search for lower states, in our DFT code (54 atoms): 12 s on one H200.", "HSE06 relaxation, with a search for lower states, in our DFT code, 5 runs (54 atoms): 12 to 22 s each on one H200.", "HSE06 band edges of the host in our DFT code (2 atoms): 5 s on 16 vCPUs (AMD EPYC).", "DD-RSH-CAM single point, with a search for lower states, in our DFT code (54 atoms): 19 s on one H200.", "DD-RSH-CAM relaxation, with a search for lower states, in our DFT code, 5 runs (54 atoms): 14 to 30 s each on one H200.", "DD-RSH-CAM band edges of the host in our DFT code (2 atoms): 6 s on 16 vCPUs (AMD EPYC).", "HSE06 single point of a reference in our DFT code, 2 runs (1 to 4 atoms): 15 to 23 s each on 8 vCPUs (AMD EPYC).", "r²SCAN+rVV10 single point, with a search for lower states, in our DFT code, 2 runs (54 atoms): 41 to 66 s each on 8 vCPUs (AMD EPYC, Intel Xeon).", "r²SCAN+rVV10 single point of a reference in our DFT code, 2 runs (1 to 4 atoms): 3 to 6 s each on 8 vCPUs (AMD EPYC)."]}